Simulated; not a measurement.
{"formula": "SrCoGa", "space_group": "P4/nmm", "property": "optical response and colour of a metal", "method": {"name": "r²SCAN+rVV10", "program": "dft", "known_error": "In our tests on 21 metals, its reflectance near 633 nm missed the measured one by 4 percentage points in the median, but by 19 to 28 in copper, TiN and AuAl₂, and in an earlier test by 38 in VN."}, "notes": ["The spectrum is that of independent particles, without local fields or spin–orbit coupling. The free electrons' damping isn't calculated, but taken as 0.1 eV. The transitions between bands are smeared by 0.1 eV, and their lifetimes, which would smooth peaks and dips, are left out.", "A reflectance is a flat surface's at normal incidence, and the colour is that of its mirror reflection in daylight. They and ε are means over polarisations. The film is free-standing and has that mean ε, and the sunlight is AM1.5G. The sphere is far smaller than the wavelength, and a value for a range is a mean over photon energy. The dip is the lowest clear local minimum from 390 to 750 nm, and its place is only rough.", "These are the figures of the magnetic order that is given, and can change much with that order. The plasma energy and colour can be far off if the moments are false.", "The lowest plasmon is taken as the first energy at which ε₁ rises through zero with an ε₂ under 2, or under 5 if that zero is sharp. The strongest peak of energy loss can lie far higher. Over 8 eV ε₁ often grazes zero, so the plasmon can be many eV wide, and another zero could have counted. Its energy hasn't been tested against measurement.", "The remaining notes are on the crystal's structure and ground state.", "r²SCAN puts the magnetic metals Cr, Fe and Co too low in energy beside many of their compounds, so one that has been made can seem unstable, most of all where that element is among its competing phases.", "r²SCAN+rVV10 can give a metal moments that are too large, or that the real one lacks, and can choose the wrong order."], "caution": "The crystal's structure or ground state is in some doubt; see the notes after the results.", "values": {"unscreened_plasma_energy_of_free_electrons_eV": 2.67, "least_unscreened_plasma_energy_over_polarisations_eV": 2.12, "polarisation_of_plasmon_and_onset": "across c", "lowest_plasmon_eV": 11.75, "interband_onset_eV": null, "reflectance_percent": {"450 nm": 43, "550 nm": 50, "633 nm": 55, "650 nm": 54}, "permittivity_at_633_nm": {"ε1": -3.1, "ε2": 15}, "dip_in_reflectance": {"wavelength_nm": 460, "reflectance_percent": 42}, "interband_ε2": {"0.5 eV": 40, "0.75 eV": 45, "1 eV": 24, "1.25 eV": 20, "1.5 eV": 18, "2 eV": 14, "3 eV": 9.2, "5 eV": 5.2}, "plasmonic_quality_−ε1/ε2_at_633_nm": 0.21, "colour_CIELAB": {"L*": 77, "a*": 1, "b*": 8, "C*": 8}, "sunlight_absorbed_by_an_opaque_piece_percent": 48, "daylight_through_a_10_nm_film_percent": 38, "width_of_hyperbolic_range_eV": 0.0, "absorption_of_a_small_sphere_in_water_um2_per_um3": {"400 to 700 nm": 24, "700 to 1350 nm": 6.6}, "mean_interband_ε2_from_800_to_2500_nm": 29}, "structure": {"origin_choice": 2, "cell": {"a": 4.393, "c": 7.01}, "sites": [["Sr", "2c", 0.25, 0.25, 0.3174], ["Co", "2a", 0.75, 0.25, 0], ["Ga", "2c", 0.25, 0.25, 0.8429]], "relaxed_in": "r²SCAN+rVV10", "starting_structure": "a calculated one from the Alexandria database"}, "ground_state": {"method": "r²SCAN+rVV10", "program": "dft", "energy_above_hull_meV_per_atom": 150, "magnetic_order": "antiferromagnetic"}, "notes_on_the_results": {"notes": ["The free electrons' plasma energy is 2.67 eV (2.9 across c and 2.1 along c). The plasmon is given for light polarised across c, where the crystal conducts best. That polarisation's ε₁ first rises through zero at 0.39 eV, but with an ε₂ of 47 that is too damped to count as a plasmon. The lowest zero that is sharp, or has little loss, is the plasmon at 11.75 eV.", "Up to 8 eV, the mean ε₂ of the transitions between bands has a local peak of 47 at 0.6 eV. For light polarised across c, the ε₂ of the transitions between bands is already over 1 at 0.3 eV, the lowest energy that is looked at, so no onset is given. A clear window, in which it stays under 1 just above the plasmon, is looked for only where the plasmon lies under 5 eV.", "At 633 nm, by axis, ε is −8.0 + 17i across c and 6.6 + 12i along c. Depending on the polarisation, it reflects 62% across c and 40% along c, a contrast of 22 points.", "The absorption of a small sphere of it in water has no strong, clear peak between 0.5 and 5 eV, but rises to 72 μm² per μm³ by 5 eV. The sphere's plasmon needs ε₁ near −3.5 and a small ε₂.", "From 0.72 eV to 2.99 eV, ε₁ is negative for one polarisation and positive for another, and that is the widest of several such stretches. But to count as hyperbolic it has to be larger in size than ε₂ in both, and no such range is 0.05 eV wide. Within that stretch it comes nearest at 1.99 eV, where ε is −8.2 + 16i across c and 6.4 + 12i along c.", "The remaining notes are on the crystal's structure and ground state.", "The crystal's strongest bonds, judged by their lengths, formed layers before its relaxation, and now form a three-dimensional network."]}, "run_times": {"this_property": ["r²SCAN+rVV10 single point with independent-particle optics (6 atoms, 640 k-points, 320-point k-mesh for the optics, 101 bands, k·p interpolation between the k-points, spin-polarised): 2.4 min on 4 vCPUs (AMD EPYC)."]}}